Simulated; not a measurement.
{"formula": "SrMg4Ir", "space_group": "Pmma", "property": "relaxed structure and formation energy", "method": {"name": "r²SCAN", "program": "dft", "known_error": "On alloys and other crystals with few anions or none in our tests, it missed measured formation enthalpies by 0.05 eV per atom and volumes by 1.5% on average. Its competing phases and elements may have used one too. Put on one zero, their energies agreed within 0.13 meV per atom in nine of ten, but about one magnetic run in fifty ended in another state."}, "notes": ["A learned potential took the relaxation's first steps, and DFT finished it. No distortion of lower symmetry was looked for, except any that an order of spins or orbitals brings, so the crystal may be unstable against one.", "The values with spin–orbit coupling rest on a further run, with no atom moved. All the others leave it out.", "The hull is built from a list of measured and predicted phases of these elements, in the same method. Most of those were relaxed by a learned potential and then loosely by DFT, which in a few left the potential's cell as it was.", "In our tests the cohesive energies of 22 transition metals missed by 0.4 eV per atom on average, and a compound carries its elements' errors in proportion.", "The states at the Fermi level are averaged over about 0.1 eV.", "A label such as Mg1 counts that element's sites, in the structure's order.", "The formation energy is relative to fcc Sr (ferromagnetic in r²SCAN, unlike the real metal; the moments lower that metal by about 8 meV per Sr atom), hcp Mg and fcc Ir.", "Our list of phases has no other structure of this formula, so none was compared."], "values": {"formation_energy_eV_per_atom": -0.257, "energy_above_hull_meV_per_atom": 8, "cohesive_energy_eV_per_atom": 2.88, "band_gap_eV": 0.0, "states_at_fermi_level_per_eV_per_atom": 0.48, "unenhanced_sommerfeld_coefficient_mJ_per_K2_per_mol_of_atoms": 1.14, "density_g_per_cm3": 4.27, "volume_Å3_per_atom": 24.43, "magnetic_order": "none", "formation_energy_with_spin_orbit_eV_per_atom": -0.247, "band_gap_with_spin_orbit_eV": 0.0, "states_at_fermi_level_with_spin_orbit_per_eV_per_atom": 0.48, "dimensions_of_bonding": 3, "is_polar": false, "nearest_neighbours_Å": {"Mg–Ir": 2.64, "Sr–Ir": 3.13}, "neighbours": {"Sr": "1 Ir at 3.13 Å and 12 Mg at 3.53 to 3.87 Å", "Mg1": "2 Ir at 2.64 Å (180° apart), 8 Mg (4 at 3.08 and 4 at 3.18 Å) and 2 Sr at 3.87 Å", "Mg2": "2 Ir at 2.75 Å, 8 Mg (2 at 2.93, 4 at 3.08 and 2 at 3.48 Å) and 2 Sr at 3.64 Å [distorted cuboctahedron]", "Mg3": "2 Ir at 2.75 Å, 6 Mg at 2.93 to 3.55 Å and 4 Sr (2 at 3.53 and 2 at 3.69 Å)", "Ir": "8 Mg (2 at 2.64 and 6 at 2.75 Å) and 1 Sr at 3.13 Å"}, "lowest_mixture_of_other_formulas": [{"formula": "Mg3Ir", "space_group": "P6_3cm", "share_of_atoms": 0.444, "formation_energy_eV_per_atom": -0.35, "structure_is_from": "the Materials Project"}, {"formula": "SrMg2", "space_group": "P6_3/mmc", "share_of_atoms": 0.333, "formation_energy_eV_per_atom": -0.111, "structure_is_from": "the Materials Project"}, {"formula": "SrMg2Ir", "space_group": "Cmcm", "share_of_atoms": 0.222, "formation_energy_eV_per_atom": -0.323, "structure_is_from": "OQMD"}], "energy_above_that_mixture_meV_per_atom": 8}, "structure": {"cell": {"a": 8.76, "b": 4.292, "c": 7.796}, "sites": [["Sr", "2e", 0.25, 0, 0.4096], ["Mg", "2a", 0, 0, 0], ["Mg", "2f", 0.25, 0.5, 0.0317], ["Mg", "4j", 0.0753, 0.5, 0.7115], ["Ir", "2e", 0.25, 0, 0.8108]], "relaxed_in": "r²SCAN", "before_relaxation": {"source": "a calculated one from the Alexandria database", "space_group": "Pmma", "cell": {"a": 8.71, "b": 4.336, "c": 7.841}, "sites": [["Sr", "2e", 0.25, 0, 0.4098], ["Mg", "2a", 0, 0, 0], ["Mg", "2f", 0.25, 0.5, 0.0312], ["Mg", "4j", 0.0738, 0.5, 0.7083], ["Ir", "2e", 0.25, 0, 0.8084]]}}, "notes_on_the_results": {"notes": ["The relaxed crystal is itself among the listed phases, one from Alexandria.", "No moments survive from a start with parallel spins."]}, "run_times": {"relaxation_and_ground_state": ["The learned potential PET-MAD, first guess at the structure, which DFT may not use (12 atoms): 13 s on 4 vCPUs (AMD EPYC).", "r²SCAN single point, 3 runs (12 atoms): from 12 s (108 k-points, light settings) to 34 s (108 k-points, spin-polarised, light settings) on 4 vCPUs (AMD EPYC), summing to 72 s.", "r²SCAN single point (12 atoms, 320 k-points): 12 s on 16 vCPUs (AMD EPYC).", "r²SCAN relaxation (12 atoms, 144 k-points, 5 steps): 11 s on 16 vCPUs (AMD EPYC).", "r²SCAN single point with band energies (12 atoms, 168 k-points, bands at 156 k-points): 12 s on 16 vCPUs (AMD EPYC).", "r²SCAN single point with density of states (12 atoms, 72 k-points, 576-point k-mesh for the density of states): 11 s on 16 vCPUs (AMD EPYC).", "r²SCAN+SOC single point with density of states (12 atoms, 72 k-points, 576-point k-mesh for the density of states): 32 s on 16 vCPUs (AMD EPYC).", "Together these used 26 vCPU-minutes."]}}